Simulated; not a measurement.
{"material": "A free film of hexagonal (P-3m1) La2O3 with (0001) faces, 4 layers of cations thick, in a 2×2 cell, at its crystal's own lattice, with 3 × (O replaced by NH) on each face of the cell", "series": ["A free film of hexagonal (P-3m1) La2O3 with (0001) faces, 4 layers of cations thick, in a 2×2 cell, at its crystal's own lattice, with both faces ended alike. What changes is the ending."], "method": "Plane-wave PAW DFT in VASP 6.6.1, with static nuclei and a 600 eV cutoff, on a neutral periodic film of La16O18N6H6 with 14 Å of vacuum and a dipole correction. It was cut from the crystal's r²SCAN+rVV10 structure (indexed on a cell of 3.927, 3.927 and 6.079 Å at 90.0°, 90.0° and 120.0°), with a face of 7.855 × 7.855 Å at 60.0°. Energies are on a 1×2 k-mesh that is shifted off Γ. Levels are on a 2×2 one with Γ, which can miss a band's edge, and so are HSE06's energies, as differences from r²SCAN+rVV10's. One-shot HSE06 is HSE06's energy and levels on r²SCAN+rVV10's orbitals, without self-consistency. There is no vibrational energy, substrate or electrode. The learned potential PET-MAD, with an electrostatic term of ours, relaxed 609 arrangements of a face on 1 cut of the crystal, with the inside held, and then 48 whole films. With its steps, r²SCAN+rVV10 relaxed 3 structures, and this is the lowest that keeps the phase. The others ended +0.05 and +0.12 eV from it. No larger cell was searched, and no other phase unless the film fell into it. Its cations were cut only as they can be in the face's smallest cell. Every atom was free, with no symmetry. The other functionals' values are single points on that structure and on its crystal's. By our own marks, a film keeps its phase if at most a twentieth of its middle layers' bonds break, as few are new, and as vectors they lie within 0.35 Å of the crystal's on average. A bond that moves by over 1.2 Å counts as broken.", "known_errors": ["We have no measured energy for this sort of ending.", "The crystals' ionisation energies in HSE06, one-shot or self-consistent, against 9 from photoemission on oxides and GaN: 7% off on average (our mark is 10%), and 3 are too large in size; the changes between them are 71% off (mark 50%), and 24 of 27 go the right way. This missed our marks.", "A search with twice the effort, from another seed, found a lower form, by over 0.02 J/m², in 3 of 34 films with an ending or moved ions that keep their phase. The largest gain was 0.09 J/m², or 8% of their mean surface energy.", "The records give the forms so found, but a film with no such start may have missed as much.", "With hydrogen on the faces, the levels depend on which of several nearly tied arrangements is lowest. In 33 of our first 94 watered films with several forms, those within 0.1 eV of each other differed by over 0.5 eV in the vacuum's step, and by up to 1.9 eV, or 30% of an ionisation energy.", "In PBEsol, Quantum ESPRESSO's energies for each area differ from VASP's by 1.1% on average, in 82 of our bare films.", "On average over the 28 of our bare La2O3 films that had both, one-shot HSE06 differs from self-consistent HSE06 by 0.1% in the energy for each area, +0.13 eV (+2.4%) in the ionisation energy and +0.15 eV (+3.5%) in the gap."], "thickness_at_the_crystal's_density_nm": 1.22, "r²SCAN+rVV10_phase": "Of the 80 bonds that its middle has as cut, it has broken 0, and it has made 0 new. As vectors they lie 0.14 Å from the crystal's. The coordination there is 5.9. So it keeps its phase.", "energies": {"about": "The film's energy over that of its crystal and the gases, for the area of its two faces, so it's their mean. The cell takes up 6 NH3 and gives off 6 H2O, as free molecules at 0 K.", "surface_energy_J_per_m2": {"r²SCAN+rVV10": 2.516, "r²SCAN": 2.354, "PBEsol": 2.273, "LDA": 2.459, "one-shot HSE06": 2.203, "HSE06": 2.208, "spread_as_percent_of_the_main_value": 12}, "the_compound's_usual_phase": "hexagonal (P-3m1)", "the_film's_energy_over_that_phase's_crystal_and_the_gases_meV_per_cation": {"r²SCAN+rVV10": 1048.8, "r²SCAN": 981.5, "PBEsol": 947.6, "LDA": 1024.9, "one-shot HSE06": 918.5, "HSE06": 920.5}, "coverage": "5.61 × (O replaced by NH) per nm²", "energy_of_the_change_from_the_bare_film_eV": {"for": "each (O replaced by NH)", "r²SCAN+rVV10": 1.715, "r²SCAN": 1.738, "PBEsol": 1.644, "LDA": 1.659, "one-shot HSE06": 1.646, "HSE06": 1.649, "methods_agree_on_the_sign": "yes"}}, "r²SCAN+rVV10_stress": {"about": "The film's stress beyond its crystal's, as the mean of its two faces. It's positive where a face would shrink, and x is along the cell's first axis.", "surface_stress_N_per_m": {"xx": 1.39, "yy": 1.42, "xy": 0.0}}, "levels_eV": {"the_top's_vacuum_over_the_bottom's": {"r²SCAN+rVV10": 0.0, "r²SCAN": 0.0, "PBEsol": 0.0, "LDA": 0.0, "HSE06": 0.0}, "about_the_edges": "Against the vacuum beside each face. The film's own edges are its last filled and first empty levels, wherever in the film they lie. The crystal's edges are those of the bulk, placed by the mean potential at the middle layers' cations, so they leave out surface states and confinement.", "the_film's_own_edges": {"r²SCAN+rVV10": {"top": {"ionisation_energy": 4.64, "electron_affinity": 1.29}, "bottom": {"ionisation_energy": 4.64, "electron_affinity": 1.29}, "gap": 3.35}, "one-shot HSE06": {"top": {"ionisation_energy": 5.24, "electron_affinity": 0.83}, "bottom": {"ionisation_energy": 5.25, "electron_affinity": 0.83}, "gap": 4.41}, "HSE06": {"top": {"ionisation_energy": 5.19, "electron_affinity": 0.93}, "bottom": {"ionisation_energy": 5.2, "electron_affinity": 0.93}, "gap": 4.26}}, "the_crystal's_edges": {"r²SCAN+rVV10": {"top": {"ionisation_energy": 5.46, "electron_affinity": 1.21}, "bottom": {"ionisation_energy": 5.47, "electron_affinity": 1.22}, "gap": 4.25}, "one-shot HSE06": {"top": {"ionisation_energy": 6.18, "electron_affinity": 0.68}, "bottom": {"ionisation_energy": 6.18, "electron_affinity": 0.69}, "gap": 5.5}, "HSE06": {"top": {"ionisation_energy": 6.11, "electron_affinity": 0.7}, "bottom": {"ionisation_energy": 6.11, "electron_affinity": 0.71}, "gap": 5.4}}, "change_in_the_crystal's_ionisation_energy_from_the_bare_film_as_the_faces'_mean": {"r²SCAN+rVV10": -0.2, "one-shot HSE06": -0.22, "HSE06": -0.18, "methods_agree_on_the_sign": "yes"}}, "r²SCAN+rVV10_structure": {"about": "Coordinations are Hoppe's effective ones, with their weighted bond lengths. An anion's charge is Bader's, with its hydrogens'. A face's anions are those down to 1.2 Å under its outer layer of cations.", "space_group_within_0.05_A": "P-3m1", "its_cut_leaves_two_like_faces": true, "the_crystal": {"coordination": 6.0, "bond_A": 2.45, "bader_charge_e": 2.08, "anions": ["8 O on 4 cations at 2.38 Å, -1.36 e", "4 O on 6 cations at 2.71 Å, -1.43 e"]}, "layers_of_cations_from_the_top": {"coordination": [4.8, 5.9, 5.9, 4.8], "bond_A": [2.482, 2.444, 2.443, 2.482], "bader_charge_e": [2.02, 2.08, 2.08, 2.02]}, "spacings_between_them_A": [3.016, 3.101, 3.015], "their_changes_from_the_crystal's_percent": [1.1, 0.2, 1.1], "each_face's_anions_and_any_foreign_ones_inside": {"top": ["3 NH on 3 cations at 2.44 Å, -1.29 e", "1 O on 3 cations at 2.34 Å, -1.38 e"], "bottom": ["3 NH on 3 cations at 2.44 Å, -1.29 e", "1 O on 3 cations at 2.34 Å, -1.38 e"]}, "cell_A": [[7.855, 0.0, 0.0], [3.927, 6.803, 0.0], [0.0, 0.0, 27.1]], "fractional_positions": {"H": "0.3380 0.8249 0.7411; 0.8267 0.3366 0.7410; 0.3377 0.3368 0.7410; 0.6640 0.6621 0.2590; 0.1752 0.6627 0.2589; 0.6639 0.1742 0.2589", "N": "0.3368 0.8282 0.7032; 0.8291 0.3358 0.7031; 0.3368 0.3358 0.7030; 0.6649 0.6635 0.2969; 0.1726 0.6637 0.2969; 0.6650 0.1714 0.2968", "O": "0.8342 0.8332 0.6811; 0.5009 0.5000 0.6169; 0.0156 0.0137 0.6110; 0.4725 0.0134 0.6109; 0.0148 0.4715 0.6108; 0.6682 0.1652 0.5354; 0.1666 0.6667 0.5353; 0.6681 0.6667 0.5352; 0.1677 0.1663 0.5271; 0.8343 0.8330 0.4729; 0.3339 0.3324 0.4647; 0.8354 0.3324 0.4646; 0.3338 0.8340 0.4645; 0.9870 0.5280 0.3891; 0.5297 0.9856 0.3890; 0.9864 0.9854 0.3890; 0.5009 0.4994 0.3830; 0.1676 0.1661 0.3190", "La": "0.1675 0.1664 0.6703; 0.6643 0.6636 0.6679; 0.1736 0.6637 0.6679; 0.6644 0.1728 0.6678; 0.8344 0.8327 0.5606; 0.3302 0.3289 0.5561; 0.8426 0.3289 0.5561; 0.3303 0.8410 0.5561; 0.6717 0.1581 0.4439; 0.1594 0.6704 0.4439; 0.6717 0.6704 0.4439; 0.1676 0.1664 0.4394; 0.3374 0.8265 0.3321; 0.8281 0.3357 0.3321; 0.3375 0.3359 0.3321; 0.8342 0.8330 0.3296"}}, "run_times": ["a crystal's r²SCAN+rVV10 relaxation in VASP, with steps from PET-MAD (5 atoms): 461 s on 8 vCPUs (AMD EPYC).", "a search of the faces with the learned potential PET-MAD, 5 runs (10 to 46 atoms): 46 to 355 s each on 16 vCPUs (AMD EPYC, Intel Xeon).", "a film's r²SCAN+rVV10 relaxation in VASP, with steps from PET-MAD (10 atoms): 362 s on 8 vCPUs (AMD EPYC).", "a film's r²SCAN+rVV10 relaxation in VASP, with steps from PET-MAD, 3 runs (46 atoms): 1,010 to 1,383 s each on 16 vCPUs (AMD EPYC).", "relaxations with the learned potential PET-MAD (46 atoms): 31 s on 8 vCPUs (Intel Xeon).", "a film's single points in VASP, in r²SCAN+rVV10, r²SCAN, PBEsol and the LDA, with Bader's charges by critic2 (46 atoms): 1,456 s on 16 vCPUs (AMD EPYC).", "a film's one-shot HSE06 single point in VASP, after one in r²SCAN+rVV10 (46 atoms): 955 s on 16 vCPUs (AMD EPYC).", "a film's HSE06 single point in VASP, after one in r²SCAN+rVV10 (46 atoms): 14,167 s on 32 vCPUs (AMD EPYC).", "a crystal's single points in VASP, in r²SCAN+rVV10, r²SCAN, PBEsol and the LDA, with Bader's charges by critic2, 3 runs (5 to 20 atoms): 153 to 705 s each on 8 vCPUs (AMD EPYC).", "a crystal's one-shot HSE06 single point in VASP, after one in r²SCAN+rVV10 (20 atoms): 252 s on 16 vCPUs (AMD EPYC).", "a crystal's HSE06 single point in VASP, after one in r²SCAN+rVV10 (20 atoms): 3,381 s on 32 vCPUs (AMD EPYC).", "a crystal's one-shot HSE06 single point in VASP, after one in r²SCAN+rVV10, 2 runs (5 atoms): 136 to 155 s each on 8 vCPUs (AMD EPYC).", "a crystal's HSE06 single point in VASP, after one in r²SCAN+rVV10, 2 runs (5 atoms): 1,448 to 2,116 s each on 16 vCPUs (AMD EPYC).", "a film's single points in VASP, in r²SCAN+rVV10, r²SCAN, PBEsol and the LDA, with Bader's charges by critic2 (10 atoms): 293 s on 8 vCPUs (AMD EPYC).", "a film's one-shot HSE06 single point in VASP, after one in r²SCAN+rVV10 (10 atoms): 175 s on 8 vCPUs (AMD EPYC).", "a film's HSE06 single point in VASP, after one in r²SCAN+rVV10 (10 atoms): 1,427 s on 16 vCPUs (AMD EPYC).", "a molecule's r²SCAN+rVV10 relaxation in VASP, and its single points in the other functionals, 2 runs (3 to 4 atoms): 344 to 457 s each on 16 vCPUs (AMD EPYC, Intel Xeon)."]}